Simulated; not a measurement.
{"formula": "LiWBr6", "space_group": "C2/m", "property": "magnetic ground state among collinear orders", "method": {"name": "r²SCAN+U+rVV10 (U = 3 eV on W)", "program": "dft", "known_error": "On oxides and halides with a U in our tests, it told rightly whether a magnet has a net moment or is an antiferromagnet in 158 of 184, missed measured ordered moments by 0.3 μB on average, and gave an order to 10 of 11 that really have none. Its competing phases and elements may have used any of our builds. Put on one zero, their energies agreed within 0.13 meV per atom in nine of ten, but about one magnetic run in fifty ended in another state."}, "notes": ["The moments are spins alone, and a site's is that within a sphere whose radius is about 0.4 of its atom's shortest bond. That holds only a third to three quarters of a 4d or 5d ion's spin.", "A label such as Br1 counts that element's sites, in the structure's order.", "The values with spin–orbit coupling rest on a further run, with no atom moved and the spins started along c. All the others leave it out.", "The magnetic orders were compared without spin–orbit coupling, which is strong on W, and can change which is lowest."], "caution": "Some of these results are doubtful; see the notes after them.", "structure": {"cell": {"a": 6.624, "b": 11.197, "c": 6.55, "beta": 111.72}, "sites": [["Li", "2a", 0, 0, 0], ["W", "2d", 0, 0.5, 0.5], ["Br", "4i", 0.2728, 0, 0.7225], ["Br", "8j", 0.2397, 0.3412, 0.7463]], "relaxed_in": "r²SCAN+U+rVV10 (U = 3 eV on W)", "starting_structure": "a calculated one from the Alexandria database"}, "values": {"magnetic_order": "antiferromagnetic", "kind_of_order_is_decided_in_this_method": true, "net_moment_μB_per_formula_unit": 0.0, "site_moments_μB": {"W": [0.77, -0.77], "Br1": [0.04, -0.04]}, "with_spin_orbit": {"sizes_of_spin_moments_μB": {"W": 0.74}}, "without_it_on_the_same_k_points": {"sizes_of_spin_moments_μB": {"W": 0.77}}, "list_of_orders": [{"order": "the ground state's order (spins opposed in none of the W–W pairs at 6.50 Å and all at 6.55 Å)", "energy_meV_per_magnetic_atom": -1.8}, {"order": "parallel spins", "energy_meV_per_magnetic_atom": 0}, {"order": "spins opposed in half of the W–W pairs at 6.50 Å and none at 6.55 Å", "energy_meV_per_magnetic_atom": 0.4}, {"order": "spins opposed in all of the W–W pairs at 6.50 Å and all at 6.55 Å", "energy_meV_per_magnetic_atom": 2.4}]}, "ground_state": {"method": "r²SCAN+U+rVV10", "program": "dft", "energy_above_hull_meV_per_atom": 23}, "notes_on_the_results": {"notes": ["By their coarse meshes of k-points, the list's energies can be several meV off.", "Spins are parallel out to 6.50 Å, and opposed in all of the W–W pairs at 6.55 Å and in none at 6.62 Å. The spins form alternating (001) layers, 6.1 Å apart. With its spins parallel, the net moment is 1.00 μB per formula unit, which counts the spin outside the spheres too.", "This is the lowest state found from 11 collinear starts. The list's distances and energies, per W, are from rougher runs with fewer k-points, on the structure relaxed from parallel spins. With the full k-points, and relaxed only where that promised a gain, this state lies 1.7 meV per W below parallel spins. Relaxing this order promised next to no gain, so its structure is the one to which the parallel start relaxed. The list leaves out further states, from +2.8 up.", "The electrons with a U may settle in several states, and this is the lowest that a search found in this cell.", "The gap in r²SCAN+U+rVV10 may be too narrow, but a U on Mo or W can also open a gap in a crystal that is really a metal."]}}